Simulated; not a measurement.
{"formula": "La5Co3", "space_group": "P-1", "property": "orbital make-up of the electronic states", "method": {"name": "r²SCAN, with Löwdin's projections of the states", "program": "our DFT code", "known_error": "In our tests on 61 crystals, our DFT code and VASP agreed within 0.05 eV on a centre and 1 point on a share nine times in ten, but another choice of orbitals often changes a share by 10 to 60% of itself, and typically moves a centre by 0.1 eV, or by 0.3 for an early metal's d and 0.7 for a metal's p."}, "notes": ["Our DFT code projects the states on free atoms' orbitals, made orthogonal by Löwdin's method, and our own script averages over energy, so counts and shares are approximate.", "A shell's centre is the mean energy of the middle 80% of its filled states, over all its element's atoms, and its marks are the means around their 10% and 90% points. Its count includes its share of the bonds, so a formally empty shell has one too.", "Energies are from the Fermi level, and states are counted down to −12 eV, or −17 for La 5d. A shell may have gaps between its marks, so its centre is a mean and needn't be a level. Weight in a distant band can pull a mark far out, and the centre too.", "Densities of states are of both spins, and are converged to about 5%, except beside narrow peaks and in dips. Those at the Fermi level are averaged over about 0.1 eV, so beside a steep edge they take in its tail.", "The rest of the states lies in shells that aren't named, such as most elements' outer s, or in no orbital, as between the atoms. Most metals' empty p shells aren't projected on, so their neighbours' counts and shares take in part of that weight.", "The d shell of La is wide enough to take in part of the neighbours' states, so its weight in the filled states and at the Fermi level can be too high.", "The f shell of La is empty in the free atom, so its count is mixed in from other states, and its weight in the filled states and at the Fermi level depends much on the projection.", "The remaining notes are on the crystal's structure and ground state.", "r²SCAN puts the magnetic metals Cr, Fe and Co too low in energy beside many of their compounds, so one that has been made can seem unstable, most of all where that element is among its competing phases.", "r²SCAN can give a metal moments that are too large, or that the real one lacks, and can choose the wrong order."], "values": {"filled_shells": {"La 5d": {"electrons_per_atom": 2.3, "centre_eV": -1.6, "lower_mark_eV": -2.9, "upper_mark_eV": -0.3}, "La 4f": {"electrons_per_atom": 0.2, "centre_eV": -1.3, "lower_mark_eV": -2.3, "upper_mark_eV": -0.3}, "Co 3d": {"electrons_per_atom": 7.9, "centre_eV": -1.67, "lower_mark_eV": -2.6, "upper_mark_eV": -0.8}}, "states_at_the_fermi_level_per_eV_per_atom": 0.8, "mean_states_per_eV_per_atom_in_ranges_from_the_fermi_level": {"−1.5 to 0 eV": 1.46, "−0.3 to 0 eV": 0.8, "0 to 0.3 eV": 0.91, "0 to 1.5 eV": 1.2}, "shares_at_the_fermi_level_percent": {"La 5d": 56, "Co 3d": 23, "La 4f": 6, "the rest": 16}, "states_at_the_fermi_level_per_eV_per_atom_of_its_element": {"La 5d": 0.72, "La 4f": 0.072, "Co 3d": 0.48}}, "structure": {"cell": {"a": 6.61, "b": 7.228, "c": 9.457, "alpha": 85.9, "beta": 76.85, "gamma": 75.25}, "sites": [["La", "2i", 0.0188, 0.2973, 0.3318], ["La", "2i", 0.1212, 0.7953, 0.2526], ["La", "2i", 0.276, 0.4461, 0.9471], ["La", "2i", 0.3901, 0.9011, 0.8247], ["La", "2i", 0.4795, 0.2515, 0.5325], ["Co", "2i", 0.0344, 0.1391, 0.0247], ["Co", "2i", 0.1899, 0.9857, 0.5252], ["Co", "2i", 0.4121, 0.4545, 0.2405]], "relaxed_in": "r²SCAN", "starting_structure": "a calculated one from the Alexandria database"}, "ground_state": {"method": "r²SCAN", "program": "our DFT code", "energy_above_hull_meV_per_atom": 95, "magnetic_order": "antiferromagnetic"}, "notes_on_the_results": {"notes": ["Within 1.5 eV of the Fermi level the density of states, per eV and atom and averaged over about 0.1 eV, is highest (2.89) at −1.45 eV. It stays above half of that from −2.38 to −0.93 eV, which reaches beyond those 1.5 eV. Within 1.5 eV of the Fermi level it is lowest (0.80) at −0.05 eV."]}, "run_times": {"this_property": ["Our DFT code, r²SCAN single point with density of states (32 atoms, 80 k-points, 336-point k-mesh for the density of states, spin-polarised): 19 min on 16 vCPUs (AMD EPYC)."]}}